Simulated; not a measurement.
{"formula": "Ca2Ti3O8", "space_group": "C2/m", "property": "large polarons", "method": {"name": "r²SCAN, by Fröhlich's model and Feynman's solution of it, from the band masses, the Born charges and the vibrations at Γ", "program": "dft", "known_error": "In our tests on six simple semiconductors and halides, the electrons' coupling lay within 20% of the value that follows from measurements in five (listed by Devreese, arXiv:cond-mat/0004497) and was half of it in CuCl (whose measured phonon we took from memory), and holes, edges of d or f bands and compounds of Pb, Bi or Po weren't tested."}, "notes": ["Masses are in electron masses, at the polar phonons' energy from each band edge, and α is the Fröhlich coupling. The model leaves out short-range forces, which can trap a carrier whatever its α.", "Here k is in the reciprocal vectors of the cell that is given.", "The remaining notes are on the crystal's structure and ground state.", "In a wide-gap oxide of Ti, V, Nb, Ta, Mo or W, the gap in r²SCAN is typically 0 to 15% below the measured edge of absorption, by our tests."], "structure": {"cell": {"a": 11.133, "b": 6.07, "c": 5.05, "beta": 110.51}, "sites": [["Ca", "4i", 0.2747, 0, 0.8383], ["Ti", "2a", 0, 0, 0], ["Ti", "4h", 0, 0.2662, 0.5], ["O", "4i", 0.0995, 0, 0.4054], ["O", "4i", 0.3965, 0, 0.548], ["O", "8j", 0.1037, 0.2201, 0.8932]], "relaxed_in": "r²SCAN", "starting_structure": "a calculated one from the Materials Project"}, "values": {"electron_frohlich_coupling": null, "electron_polaron_binding_meV": null, "electron_polaron_mass_m_e": null, "hole_frohlich_coupling": null, "hole_polaron_binding_meV": null, "hole_polaron_mass_m_e": null, "mean_longitudinal_polar_phonon_meV": 76}, "ground_state": {"method": "r²SCAN", "program": "dft", "energy_above_hull_meV_per_atom": 9, "magnetic_order": "none"}, "notes_on_the_results": {"notes": ["ε∞ is 4.45 and ε₀ is 44.9, and 1/ε∞ − 1/ε₀, as a mean over directions, is 0.200. The longitudinal polar modes that screen most lie between 50 and 93 meV.", "Electrons, at the zone-boundary point k = (0, 0, 0.5): the conductivity mass is 2.2, and α uses ⟨√m⟩² = 2.4. Summed over the polar modes, α is 4.28, and with a mean phonon of 75 meV the length √(ħ/2mω) is 4.6 Å. The polaron is bound by 342 meV, and its mass is 7.7. With the band's anisotropy, the coupling is taken to add to the polaron's mass as α = 4.82 would in a round band. By direction and band, the masses run from about 1.1 to 4.5 or more, so one mass stands for them only roughly. So heavy a carrier, with so short a length, may really be a small polaron, which this model doesn't describe. None of these numbers for the electrons counts as a value, since in r²SCAN another valley, or a flat stretch of the band, lies within 0.05 eV of their edge, and the model leaves that out.", "Holes, at a point near k = (0, 0.55, 0): the conductivity mass is 1.9, and α uses ⟨√m⟩² = 2.0. Summed over the polar modes, α is 3.88, and with a mean phonon of 76 meV the length √(ħ/2mω) is 4.9 Å. The polaron is bound by 311 meV, and its mass is 5.3. By direction and band, the masses run from about 1.4 to 4.2 or more, so one mass stands for them only roughly. So heavy a carrier, with so short a length, may really be a small polaron, which this model doesn't describe. None of these numbers for the holes counts as a value, since in r²SCAN another valley, or a flat stretch of the band, lies within 0.05 eV of their edge, and the model leaves that out."]}, "run_times": {"this_property": ["r²SCAN DFPT Γ-point phonons, permittivity and Born charges with their ground state (13 atoms, 60 k-points, 96-point k-mesh for the field's response in a reduced basis): 3.0 min on 16 vCPUs (AMD EPYC).", "r²SCAN single point with band energies, 2 runs (13 atoms, 60 k-points): 5 s (bands at 105 k-points) and 11 s (bands at 196 k-points) on 16 vCPUs.", "r²SCAN single point with band energies, 7 runs (13 atoms, 60 k-points): from 6 s (bands at 1 k-point) to 10 s (bands at 51 k-points) on 4 vCPUs (AMD EPYC), summing to 53 s.", "Together these used 56 vCPU-minutes."]}}